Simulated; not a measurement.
{"subject": "Segregation of Si in place of Hf, at charge 0, to the (101) twin boundary of HfO2 (monoclinic)", "series": ["Guests in place of Hf at the (101) twin boundary of HfO2 (monoclinic), in which the guest or its charge changes", "Si in place of Hf, at charge 0, at the grain boundaries of HfO2 (monoclinic), in which the boundary changes"], "method": "Plane-wave PAW r²SCAN, at a cutoff of 540 eV, with no spin–orbit coupling, zero-point energy or entropy. The periodic cell has 240 sites and one guest for every 0.82 nm² of the boundary, 9.5 Å from its images. Its size is fixed, and its second boundary is 16.9 Å away. The learned potential PET-MAD proposed forms at the boundary from 37 starts. r²SCAN relaxed 5 of those forms, mostly the likeliest to be lowest, and then 3 distortions of its lowest. The perfect crystal, in a cell of 240 sites, was searched likewise. Throughout, the perfect crystal included, the guest replaces one Hf atom. It may prefer another sort of site, which isn't compared here. A guest beside a vacancy wasn't tried, and a large one may lie lower there. Relaxations ran to 0.015 eV/Å, looser than the program's default, on 2 k-points with a Gaussian smearing of 0.01 eV. Each energy is a single point, with a search for lower electronic states, extrapolated to no smearing. The other cells' meshes are about as dense. The other methods are such single points on r²SCAN's lowest structures, scaled to their own volume of HfO2: HSE06 (510 eV, lengths × 1), DD-PBE0 (510 eV, lengths × 1.001) and PBEsol (510 eV, lengths × 0.9974). DD-PBE0 is the dielectric-dependent hybrid, with 22.0% of exact exchange, from r²SCAN's ε∞ of the crystal. The hybrids' search is the program's lighter one, without its test of stability. Levels are one-electron energies, averaged over the k-points and counted from the perfect crystal's valence edge in the same method. Up to four near the gap are listed, if they lie in it or have a fifth of their weight near the guest. Neighbours are an element's atoms up to 1.25 times as far as its nearest. A segregation energy is a form's energy less that of the guest's lowest form in the perfect crystal, so a negative one means that the boundary binds it. Whether the guest would dissolve or precipitate isn't tested.", "known_errors": "In our tests on 5 cases in oxides, twice the area moved the lowest segregation energy by 0.07 eV on average (12% of the mean size, and at most 0.29 eV). Harder searches on other potentials found a form over 0.05 eV lower, in the bulk or at the boundary, in none of 12 random cases.", "lab_check": "Our segregation energies in oxides have no lab check, as we found no usable measurement.", "clean_boundary": {"method": "r²SCAN", "crystal": "monoclinic", "disorientation_deg": 180.0, "energy_J_m2": 0.624, "excess_volume_A": 0.1, "work_of_separation_J_m2": 3.02, "roomiest_hole_radius_A": 2.08, "roomiest_hole_radius_in_the_bulk_A": 2.03, "repeat_in_coincidence_cells": 1, "found_by": "A search of 1,187 trials on interatomic potentials, ranked by the learned PET-MAD, varied the grains' slide, the boundary's number of atoms and its repeat, at the crystal's composition. r²SCAN relaxed the lowest candidates, and this is the lowest of those that ended soundly, or the simplest that ties with it."}, "gap_of_the_perfect_crystal_eV": {"r²SCAN": 4.59, "HSE06": 5.68, "DD-PBE0": 6.15, "PBEsol": 4.0}, "in_the_perfect_crystal": [{"form": "in place of Hf", "r²SCAN": {"site_without_the_guest": {"neighbours": "7 O at a mean 2.15 Å", "Voronoi_volume_A3": 9.2}, "guest_to_neighbours_A": {"O": [1.73, 1.75, 1.81, 1.83, 1.89]}, "guest_Voronoi_volume_A3": 6.8, "largest_move_of_the_host_A": 0.53, "guest_Bader_charge_e": 3.27, "levels": [{"eV": 0.05, "filling": 1.0, "share_on_the_guest": 0.0, "share_within_3.2_A": 0.44}]}, "HSE06": {"levels": [{"eV": 0.03, "filling": 1.0, "share_on_the_guest": 0.0, "share_within_3.2_A": 0.36}]}}], "at_the_boundary": [{"form": "in place of Hf, 1.6 Å from the plane", "such_places_per_nm2": 4.86, "r²SCAN": {"site_without_the_guest": {"neighbours": "7 O at a mean 2.16 Å", "Voronoi_volume_A3": 9.5}, "guest_to_neighbours_A": {"O": [1.67, 1.68, 1.69, 1.69]}, "guest_Voronoi_volume_A3": 7.0, "largest_move_of_the_host_A": 0.76, "guest_Bader_charge_e": 3.3, "levels": [{"eV": -0.05, "filling": 1.0, "share_on_the_guest": 0.0, "share_within_3.2_A": 0.39}], "segregation_energy_eV": -1.15}, "HSE06": {"levels": [{"eV": -0.07, "filling": 1.0, "share_on_the_guest": 0.0, "share_within_3.2_A": 0.27}]}}, {"form": "in place of Hf, on the plane (the roomiest site)", "such_places_per_nm2": 4.86, "r²SCAN": {"site_without_the_guest": {"neighbours": "7 O at a mean 2.18 Å", "Voronoi_volume_A3": 9.7}, "guest_to_neighbours_A": {"O": [1.66, 1.68, 1.68, 1.68]}, "guest_Voronoi_volume_A3": 7.5, "largest_move_of_the_host_A": 0.7, "guest_Bader_charge_e": 3.29, "levels": [{"eV": 0.03, "filling": 1.0, "share_on_the_guest": 0.0, "share_within_3.2_A": 0.32}], "segregation_energy_eV": -0.95}}, {"form": "in place of Hf, 1.7 Å from the plane (the tightest site)", "such_places_per_nm2": 4.86, "r²SCAN": {"site_without_the_guest": {"neighbours": "7 O at a mean 2.15 Å", "Voronoi_volume_A3": 9.2}, "guest_off_that_site_A": 0.36, "guest_to_neighbours_A": {"O": [1.7, 1.74, 1.77, 1.79, 1.87]}, "guest_Voronoi_volume_A3": 6.9, "largest_move_of_the_host_A": 0.57, "guest_Bader_charge_e": 3.3, "levels": [{"eV": 0.25, "filling": 1.0, "share_on_the_guest": 0.0, "share_within_3.2_A": 0.46}], "segregation_energy_eV": -0.61}}, {"form": "in place of Hf, 3.3 Å from the plane", "such_places_per_nm2": 4.86, "r²SCAN": {"site_without_the_guest": {"neighbours": "7 O at a mean 2.15 Å", "Voronoi_volume_A3": 9.3}, "guest_off_that_site_A": 1.41, "guest_to_neighbours_A": {"O": [1.62, 1.63, 1.67, 1.7]}, "guest_Voronoi_volume_A3": 7.9, "largest_move_of_the_host_A": 0.48, "guest_Bader_charge_e": 3.3, "levels": [{"eV": 0.1, "filling": 1.0, "share_on_the_guest": 0.0, "share_within_3.2_A": 0.43}], "segregation_energy_eV": -0.15}}, {"form": "in place of Hf, 3.4 Å from the plane", "such_places_per_nm2": 4.86, "r²SCAN": {"site_without_the_guest": {"neighbours": "7 O at a mean 2.15 Å", "Voronoi_volume_A3": 9.3}, "guest_to_neighbours_A": {"O": [1.72, 1.76, 1.78, 1.84, 1.87]}, "guest_Voronoi_volume_A3": 6.7, "largest_move_of_the_host_A": 0.57, "guest_Bader_charge_e": 3.28, "levels": [{"eV": 0.03, "filling": 1.0, "share_on_the_guest": 0.0, "share_within_3.2_A": 0.46}], "segregation_energy_eV": -0.02}}], "lowest_form": {"segregation_energy_eV": {"r²SCAN": -1.15, "HSE06": -1.16, "DD-PBE0": -1.16, "PBEsol": -0.91}, "agreement": "The methods agree on the sign. In r²SCAN, HSE06, DD-PBE0 and PBEsol the boundary binds the guest. They span 0.25 eV, or 22% of the largest."}, "cohesion": {"method": "The cell is parted at a weak cut, though not the weakest, by 13 Å of vacuum, with a dipole correction, and relaxed. The change in the work of separation is the guest's energy on the faces less that in its lowest form at the boundary (Rice and Wang's measure), so a positive one strengthens it and a negative one embrittles it. This is ideal brittle parting, with no plasticity, and it matters only as far as the guest gathers there. r²SCAN relaxed 3 of the potential's forms on the faces.", "lab_check": "Too few measurements could be compared to pass or fail our changes to cohesion in oxides. r²SCAN had the wrong sign for the only guest with a value, which loose tests find to strengthen Al₂O₃'s boundaries.", "with_the_guest_in_its_lowest_form_on_or_just_under_either_face": {"form": "in place of Hf, 1.0 Å beneath the outermost plane of a face that ends in O", "r²SCAN": {"site_without_the_guest": {"neighbours": "5 O at a mean 2.04 Å"}, "guest_off_that_site_A": 0.38, "guest_to_neighbours_A": {"O": [1.65, 1.77, 1.77, 1.78, 1.84]}, "guest_Voronoi_volume_A3": 7.8, "largest_move_of_the_host_A": 0.52, "guest_Bader_charge_e": 3.28, "levels": [{"eV": 4.63, "filling": 0.0, "share_on_the_guest": 0.01, "share_within_3.2_A": 0.24}, {"eV": 4.66, "filling": 0.0, "share_on_the_guest": 0.0, "share_within_3.2_A": 0.25}], "segregation_energy_eV": -2.16}, "HSE06": {"levels": [{"eV": 5.52, "filling": 0.0, "share_on_the_guest": 0.0, "share_within_3.2_A": 0.0}, {"eV": 5.55, "filling": 0.0, "share_on_the_guest": 0.0, "share_within_3.2_A": 0.33}, {"eV": 5.71, "filling": 0.0, "share_on_the_guest": 0.01, "share_within_3.2_A": 0.4}, {"eV": 5.81, "filling": 0.0, "share_on_the_guest": 0.01, "share_within_3.2_A": 0.2}]}, "change_in_work_of_separation_eV_per_guest": {"r²SCAN": -1.01, "HSE06": -1.0, "DD-PBE0": -0.99, "PBEsol": -1.1}, "at_this_coverage": {"r²SCAN": {"J_m2": -0.2, "percent_of_the_clean_work": -6.5}}, "agreement": "The methods agree on the sign. In r²SCAN, HSE06, DD-PBE0 and PBEsol it lowers the work of this parting, which may not be the easiest. They span 0.11 eV, or 10% of the largest."}, "with_the_guest_left_where_that_cut_finds_it": "the same form"}, "structure": {"about": "The lowest form at the boundary, relaxed in r²SCAN, in Å, from the guest outwards. The boundary is normal to z.", "cell": [[5.182, 7.943, 0.0], [-5.182, 7.943, 0.0], [0.0, 0.0, 33.82]], "atoms": "Si 0.00 0.00 0.00; O 1.16 -1.21 0.00; O -0.97 -0.18 1.36; O 0.95 1.40 -0.02; O -1.02 -0.23 -1.33; O -1.69 1.84 0.02; O 1.43 -0.23 -2.29; O 1.44 -0.21 2.30; Hf -2.50 1.45 -1.79; O -1.68 -2.95 -0.22; Hf -2.49 1.48 1.85; Hf 2.25 -2.02 1.67; Hf 2.25 -2.01 -1.70; Hf 2.60 1.41 1.82; Hf -0.23 -0.51 3.46; Hf 2.69 1.37 -1.81; Hf -0.23 -0.59 -3.46; Hf -0.53 3.54 -0.01; O -1.16 3.02 -2.00; O -3.59 -1.39 0.21; O 0.86 -3.53 1.38; O 0.90 -3.51 -1.45; O -1.26 3.16 1.98; Hf -2.93 -2.09 -1.66; O 3.65 1.67 0.06; Hf -2.64 -2.64 1.54; O -1.72 0.79 -3.64; O -1.39 -2.25 3.14; O 3.82 -0.45 1.45; O -1.70 0.90 3.64; O -1.42 -2.36 -3.11; O 3.90 -0.42 -1.48; O 1.40 2.40 3.16; O 1.51 2.43 -3.11; O -3.90 -0.24 -1.98; O 1.20 -2.30 3.64; O 0.94 4.17 1.34; Hf -0.31 -4.49 -0.08; O 1.22 -2.32 -3.68; O -4.17 0.26 2.00; O 0.84 4.46 -1.40; O 0.85 0.44 -4.87; O 0.90 0.46 4.88; Hf -5.06 0.02 0.05; Hf 0.10 3.87 -3.34; O -1.47 -4.55 1.88; Hf 0.05 3.93 3.32; O 3.52 0.88 -3.68; O 3.59 1.06 3.60; Hf 0.07 -4.01 3.30; Hf 0.10 -4.08 -3.34; O -1.85 5.11 -0.02; O -1.13 -4.99 -2.00; O -1.01 -1.17 5.37; O -0.98 -1.27 -5.37; Hf 2.29 1.85 -5.04; Hf 2.28 1.94 5.04; Hf -2.89 1.81 -5.05; O -1.36 3.44 -4.84; Hf -2.93 1.92 5.06; O -1.37 3.53 4.85; Hf -2.49 -2.55 5.11; O 1.06 -6.15 -0.23; Hf -2.46 -2.64 -5.14; Hf 2.70 -2.60 5.14; Hf 2.71 -2.69 -5.15; O 1.51 -5.39 3.17; O -4.29 0.44 4.81; O -4.31 0.38 -4.83; O -1.43 5.53 -3.16; O 1.51 -5.53 -3.15; O 1.17 3.64 -5.34; O -1.44 5.59 3.17; O 1.16 3.73 5.32; O -1.40 -4.36 4.81; O -1.37 -4.45 -4.84; Hf 0.13 -0.14 6.74; Hf 0.14 -0.22 -6.75; O 1.24 5.69 3.48; O -1.41 1.39 -6.53; O -1.42 1.48 6.52; O 1.23 5.66 -3.64; O 4.13 -1.15 5.33; O 1.57 -1.56 6.50; O 1.59 -1.63 -6.51; O 4.17 -1.27 -5.36; O 1.15 -4.24 5.37; O 1.18 -4.33 -5.36; O 1.25 1.61 -7.05; O 1.24 1.70 7.03; Hf -0.30 3.21 -6.83; Hf -0.31 3.30 6.82; O -3.63 -1.55 6.48; O -3.59 -1.63 -6.51; O 3.77 1.40 -6.52; O 3.76 1.50 6.50; O -1.80 -3.24 7.03; O -1.77 -3.33 -7.06; Hf -0.29 7.32 -3.46; Hf -0.28 7.41 3.40; O -3.94 1.58 -7.03; O -3.95 1.67 7.02; Hf -0.32 -4.62 6.82; Hf -0.31 -4.72 -6.83; O -1.37 -0.57 8.21; O -1.35 -0.66 -8.22; Hf -5.07 -0.13 6.70; O -1.77 4.60 -7.06; O -1.78 4.69 7.05; O 1.16 -0.36 8.70; O 1.17 -0.46 -8.72; Hf -2.46 1.15 -8.52; Hf -2.48 1.25 8.51; O 0.79 -3.57 8.18; Hf 2.27 -2.18 8.40; Hf 2.28 -2.28 -8.41; O 0.82 -3.67 -8.19; Hf 2.71 1.26 8.51; Hf 2.73 1.16 -8.52; O 3.81 -0.56 8.20; O 3.83 -0.66 -8.22; O -1.00 2.55 -8.73; Hf -2.91 -2.18 8.40; O -0.99 2.63 8.74; Hf -2.90 -2.28 -8.41; O 0.81 4.27 -8.19; O 0.79 4.38 8.18; O -4.03 -0.37 8.69; O -4.01 -0.47 -8.71; Hf -0.32 -0.80 10.19; Hf 0.13 7.71 -6.73; O 1.59 2.20 -9.88; Hf -0.31 -0.90 -10.21; O 1.60 2.34 9.86; O -0.99 -5.31 8.74; O -1.00 -5.39 -8.73; O -1.43 -2.62 9.89; O -1.43 -2.73 -9.91; O -1.74 0.53 -10.43; O -1.81 0.58 10.42; Hf 0.13 3.60 -10.10; O 1.23 -2.40 10.39; O -3.60 2.20 -9.88; O -3.58 2.34 9.85; Hf 0.12 3.71 10.09; O 1.23 -2.52 -10.40; Hf 0.12 -4.23 10.09; O 3.38 0.58 10.42; Hf 0.13 -4.34 -10.10; O 3.45 0.53 -10.43; O -1.43 5.22 -9.91; O -1.43 5.32 9.89; O 0.79 0.29 11.54; O 0.87 0.08 -11.56; O 1.23 5.42 -10.41; O 1.23 5.54 10.39; O -1.35 3.17 -11.58; Hf 2.27 1.66 11.77; Hf 2.29 1.54 -11.78; O -1.36 3.28 11.58; O -1.00 -1.46 12.09; Hf -2.90 1.54 -11.78; Hf -2.91 1.67 11.77; O -1.10 -1.48 -12.10; O -4.31 0.08 -11.55; O -4.39 0.29 11.53; Hf -0.31 7.04 -10.21; Hf -0.32 7.15 10.18; Hf -2.47 -2.85 11.87; Hf -2.46 -2.97 -11.87; Hf 2.71 -2.84 11.87; Hf 2.72 -2.97 -11.87; O -1.36 -4.67 11.58; O -1.35 -4.78 -11.58; O 1.18 3.38 -12.08; O 1.16 3.49 12.07; O 4.08 -1.48 -12.10; O 4.18 -1.45 12.09; O 1.16 -4.46 12.07; O 1.18 -4.57 -12.08; O -1.44 1.23 13.26; O 1.59 -1.78 13.23; Hf 0.12 -0.39 13.45; Hf 0.10 -0.50 -13.49; O -1.47 1.20 -13.41; O 1.47 -2.03 -13.33; O 1.15 1.33 -13.67; O -3.60 -1.78 13.23; O 3.74 1.23 13.26; O 1.22 1.43 13.75; Hf -0.32 3.05 13.56; Hf -0.29 2.95 -13.60; O 3.71 1.20 -13.41; O -3.72 -2.03 -13.33; O -1.70 -3.55 -13.74; O -4.04 1.33 -13.67; O -1.75 -3.46 13.78; O -3.96 1.43 13.75; Hf -0.32 -4.89 13.56; Hf -0.29 -5.00 -13.60; O -1.70 4.39 -13.74; O -1.75 4.48 13.78; O -1.36 -0.82 14.93; O -1.14 -1.30 -14.93; Hf 0.10 7.45 -13.49; Hf 0.12 7.55 13.45; O 0.86 -3.89 14.90; O 3.83 -0.82 14.93; Hf -2.47 0.99 15.23; O 0.86 4.05 14.90; O 1.24 -0.48 -15.43; O 1.17 -0.61 15.43; Hf 2.37 -2.48 -15.11; Hf 2.71 0.99 15.23; O 1.25 3.50 -15.05; Hf 2.28 -2.44 15.14; O 4.04 -1.30 -14.93; Hf -2.81 -2.48 -15.11; Hf -2.90 -2.44 15.14; Hf 2.37 1.49 -15.36; Hf -2.81 1.49 -15.36; O -1.10 2.48 15.46; O 1.25 -4.45 -15.05; O -1.14 2.67 -15.54; O -3.94 -0.47 -15.43; O -4.01 -0.60 15.43; O -1.10 -5.46 15.46; O -1.14 -5.28 -15.54; O -1.70 0.41 -16.74; O 1.46 1.94 16.68; Hf -0.29 -1.03 -16.87; O 1.14 -2.65 -16.80; O -1.48 -2.77 16.76; O 3.48 0.41 -16.74; O -3.72 1.94 16.68; Hf 0.09 3.47 16.84; Hf 0.09 -4.47 16.84; O -1.48 5.17 16.76; O 1.14 5.29 -16.80; Hf -0.29 6.91 -16.87"}, "run_times": ["relaxations with the learned potential PET-MAD, which propose the guest's sites, 3 runs (240 atoms): 270 to 733 s each on 16 vCPUs (AMD EPYC, Intel Xeon).", "r²SCAN relaxation, 31 runs (240 atoms): 183 to 1,104 s each on 16 vCPUs (AMD EPYC, AMD EPYC 9755, Intel Xeon, Intel Xeon 6975P-C).", "r²SCAN single point, with a search for lower electronic states, in the DFT code (240 atoms): 31 s on one H200.", "r²SCAN single point, with a search for lower electronic states, in the DFT code, 7 runs (240 atoms): 706 to 1,866 s each on 16 vCPUs (AMD EPYC, Intel Xeon, Intel Xeon 6975P-C, Intel Xeon Platinum 8488C).", "r²SCAN band edges of the perfect crystal (12 atoms): 5 s on 16 vCPUs (AMD EPYC).", "HSE06 stresses of the perfect crystal, for its lattice, in the DFT code (12 atoms): 42 s on 16 vCPUs (AMD EPYC).", "HSE06 single point, with a search for lower electronic states, in the DFT code, 4 runs (240 atoms): 78 to 113 s each on one H100.", "HSE06 single point, with a search for lower electronic states, in the DFT code, 2 runs (240 atoms): 78 to 90 s each on one H200.", "HSE06 band edges of the perfect crystal (12 atoms): 14 s on 16 vCPUs (AMD EPYC).", "r²SCAN electronic permittivity of the perfect crystal (12 atoms): 29 s on 16 vCPUs (AMD EPYC).", "DD-PBE0 stresses of the perfect crystal, for its lattice, in the DFT code (12 atoms): 34 s on 16 vCPUs (AMD EPYC).", "DD-PBE0 single point, with a search for lower electronic states, in the DFT code, 4 runs (240 atoms): 92 to 153 s each on one H100.", "DD-PBE0 single point, with a search for lower electronic states, in the DFT code, 2 runs (240 atoms): 88 to 104 s each on one H200.", "DD-PBE0 band edges of the perfect crystal (12 atoms): 16 s on 16 vCPUs (AMD EPYC).", "PBEsol stresses of the perfect crystal, for its lattice, in the DFT code (12 atoms): 10 s on 16 vCPUs (AMD EPYC).", "PBEsol single point, with a search for lower electronic states, in the DFT code, 4 runs (240 atoms): 17 to 35 s each on one H100.", "PBEsol single point, with a search for lower electronic states, in the DFT code, 2 runs (240 atoms): 18 s each on one H200.", "PBEsol band edges of the perfect crystal (12 atoms): 4 s on 16 vCPUs (AMD EPYC).", "r²SCAN relaxation, 8 runs (240 atoms): 17 to 27 s each on one H100.", "r²SCAN single point, with a search for lower electronic states, in the DFT code, 3 runs (240 atoms): 35 to 40 s each on one H100."]}